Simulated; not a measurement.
{"formula": "GaAs", "space_group": "F-43m", "property": "point defect", "of": {"defect": "interstitial Zn"}, "method": {"name": "r²SCAN supercell at one k-point, searched from several starting structures in PBEsol, corrected for its size, and set against HSE06's band edges, with the energies of the states that are stable or nearly so from a larger supercell of 128 atoms", "program": "VASP 6.6.1, with our DFT code for the band edges and the permittivity, and pydefect 0.10.1 for the correction", "known_error": "This sort of defect wasn't checked systematically, but donors' levels deeper than 0.1 eV were 0.4 eV from measured ones on average, and anion vacancies' 0.6 eV; formation energies were 0.5 eV off for Schottky and Frenkel pairs, nearly all in halides, and a like calculation of neutral oxygen vacancies was 0.8 eV off; those tests had no larger supercell."}, "notes": ["Each charge's spin was chosen at a k-point that splits degenerate levels, and in PBEsol unless another came close there, so a higher one may be the true one. Only its likeliest places were calculated, so a lower one may have been missed. Only the nearest neighbours are listed, so longer bonds may be left out."], "caution": "Some of these results are doubtful; see the notes after them.", "structure": {"cell": {"a": 5.666}, "sites": [["Ga", "4a", 0, 0, 0], ["As", "4c", 0.25, 0.25, 0.25]], "relaxed_in": "r²SCAN", "starting_structure": "a measured one from the Crystallography Open Database"}, "values": {"host_band_gap_eV": 1.35, "stable_charges": [2, 1, 0], "transition_levels": [{"charges": "+2/+1", "above_valence_band_eV": 0.82, "below_conduction_band_eV": 0.53}, {"charges": "+1/0", "above_valence_band_eV": 1.09, "below_conduction_band_eV": 0.26}], "formation_energy_with_fermi_level_at_valence_band_top_eV": {"+2": 1.08, "+1": 1.9, "0": 2.99}, "formation_energy_with_fermi_level_in_mid_gap_eV": 2.43, "growth_for_these_energies": {"favours_the_defect": "most", "chemical_potentials_from_elements_at_0_K_eV": {"Zn": 0.0}, "in_equilibrium_with": ["elemental Zn"]}, "unpaired_electrons": {"+2": 0, "+1": 1, "0": 0}, "capture_of_a_carrier": {"charge_before": 1, "captures": "hole", "zero_phonon_line_eV": 0.82, "relaxation_energy_eV": 0.12, "mean_phonon_energy_meV": null, "huang_rhys_factor": null, "classical_barrier_to_nonradiative_capture_eV": null, "emission_peak_if_radiative_eV": 0.7, "emission_width_at_300_K_eV": 0.19}}, "ground_state": {"method": "r²SCAN", "program": "our DFT code", "energy_above_hull_meV_per_atom": 0, "magnetic_order": "none"}, "notes_on_the_results": {"notes": ["Charges from +2 to −2 were calculated, in a supercell of 54 atoms whose images lie 12.0 Å apart. There, at one mean-value k-point, away from Γ, VASP relaxed 13 defect structures with PBEsol, and then, with r²SCAN, the best at each charge that the defect held. A relaxation stops, often at its first step in the second functional, once it is predicted to gain under 4 meV more in the first or 8 meV in the second, and that gain is counted. One that runs out of steps may have up to 50 meV left. The size correction (after Kumagai and Oba) uses a static permittivity of 13.6.", "Aligned by the mean electrostatic potential, HSE06's valence-band top lies 0.16 eV below r²SCAN's, and its conduction-band bottom 0.25 eV above r²SCAN's, whose gap is 0.94 eV with the supercell's settings. Unless it is said below, a deep level stays put while those edges move, so its depth changes by that edge's shift.", "With r²SCAN, VASP also relaxed the states that are stable or nearly so in a larger supercell, of 128 atoms whose images lie 16.0 Å apart, and corrected them likewise. That changed their energies by −0.02 eV at +2, −0.01 eV at +1, −0.04 eV at +1 with the electron trapped and −0.07 eV at 0. The results include those changes, while the structures, the relaxation that follows a capture and any other state's energy are the first cell's. Counting from the valence-band top, the first cell alone gave (+2/+1) at 0.82 eV; (+1/0) at 1.14 eV.", "At a charge of +2, it has 4 As at 2.51 Å and 6 Ga at 2.89 to 2.97 Å. At a charge of +1, with one unpaired electron, it has 4 As at 2.52 Å and 6 Ga at 2.90 Å. At a charge of 0, it has 4 Ga at 2.55 Å and 6 As at 2.78 to 2.97 Å.", "At a charge of +1 the defect can capture a hole from the valence-band top, which frees 0.82 eV. The atoms then move, by 1.1 amu^½ Å in mass-weighted distance, and give 0.12 eV to phonons, so the emission peaks at 0.70 eV. Of that relaxation, 0.05 eV is the correction for the cell's size, mostly for the ions' polarisation beyond it. The motion and its forces are only those within the cell. They relax too little within the cell for the phonons' energy to be told from noise, but by a classical estimate the band is 0.19 eV wide at half its height at 300 K. As it came, that energy is 28 meV, for a Huang–Rhys factor of 4.4, which is only for information. The two states' parabolas cross 1.0 eV up, which is the classical barrier to capture without light. Any error in HSE06's gap passes into these energies. With so little relaxation the barrier can't be told from noise either. In our tests in GaN, this method's emission peaks were 0.15 to 0.9 eV too low.", "With the Fermi level at the valence-band top, the formation energy is 5.35 eV at a charge of −1 and 7.92 eV at −2. By these runs those charges are never stable, and in a larger cell the defect may not keep them.", "The functionals r²SCAN and HSE06 agree that this defect can turn positive (a donor level), and that it is stable at a charge of +2, +1 and 0. A level counts here however deep it is, and needn't dope the crystal. Of the levels that can be compared, (+1/0) differs most: r²SCAN and HSE06 put it 81% and 97% of the way up their gaps, and differ by 16% of the gap. These results aren't independent: the hybrid starts from r²SCAN's structures and spins and tries no other charge, and r²SCAN takes HSE06's band edges. The defect wasn't calculated in DD-RSH-CAM.", "Across a series of dopants between the atoms in this crystal, r²SCAN, HSE06 and DD-RSH-CAM mostly agree on the trend of the levels that all three give as values. Among 16 dopants, 66 pairs of those levels have the same charges and lie at least 5% of the gap apart in some functional, and all three put 65 of these pairs in the same order. That leaves out any level that one of them doesn't settle, on which they may agree less. On whether a dopant can turn positive, negative, both or neither anywhere in the gap, they agree for 18 of the 18 whose stable charges all three give.", "The remaining notes are on the crystal's structure and ground state.", "At its size, the gap in r²SCAN is typically 20 to 40% too narrow, by our tests, and can be under half the real one."]}, "run_times": {"this_property": ["Our DFT code, r²SCAN single point (2 atoms, 6×6×6 k-mesh): 3 s on 4 vCPUs (AMD EPYC).", "Our DFT code, HSE06 single point with band energies (2 atoms, 7×7×7 k-mesh, bands at 1 k-point): 8 s on 16 vCPUs (AMD EPYC).", "Our DFT code, r²SCAN single point with band energies (2 atoms, 7×7×7 k-mesh, bands at 4 k-points): 4 s on 4 vCPUs (AMD EPYC).", "Our DFT code, r²SCAN DFPT Γ-point phonons, permittivity and Born charges with their ground state (2 atoms, 8×8×8 k-mesh, further k-points of its own for the field's response): 16 s on 4 vCPUs (Intel Xeon).", "pydefect, finite-size charge corrections, 25 runs: 2 to 4 s each on 4 vCPUs, summing to 56 s.", "Its runs, timed or not, include those on the perfect crystal, and any on an element, but not those behind its hull of competing phases."]}}